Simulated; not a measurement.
{"formula": "La2MgIr5B2", "space_group": "P4/mbm", "property": "electric field gradients and quadrupole couplings", "method": {"name": "r²SCAN", "program": "dft", "known_error": "These runs use's own PAW data, which differ from the ground state's."}, "notes": ["The gradients are for atoms at rest. Vzz is the tensor's principal value of largest size. A coupling is the size of eQVzz/h, for the isotope's tabulated quadrupole moment Q (Stone, IAEA, INDC(NDS)-0833, 2021). A site's number counts its element's sites in the structure's order.", "Spin–orbit coupling is left out, which can move the gradients at and beside Ir. In our tests it moved some heavy elements' by next to nothing, and Bi's in Bi₂Se₃ by over half."], "caution": "Some of these results are doubtful; see the notes after them.", "values": {"sites": {"La": {"Vzz_1e21_V_per_m2": 32.0, "asymmetry": 0.12, "isotope": "139La", "quadrupole_coupling_size_MHz": 159, "highest_NQR_line_MHz": 34.1}, "Mg": {"Vzz_1e21_V_per_m2": 0.55, "asymmetry": 0.0, "isotope": "25Mg", "quadrupole_coupling_size_MHz": 2.64, "highest_NQR_line_MHz": 0.791}, "Ir1": {"Vzz_1e21_V_per_m2": -19.1, "asymmetry": 0.11, "Vzz_axis": "at right angles to c", "isotope": "191Ir", "quadrupole_coupling_size_MHz": 376, "highest_NQR_line_MHz": 189}, "Ir2": {"Vzz_1e21_V_per_m2": 19.7, "asymmetry": 0.1, "Vzz_axis": "at right angles to c", "isotope": "191Ir", "quadrupole_coupling_size_MHz": 388, "highest_NQR_line_MHz": 194}, "B": {"Vzz_1e21_V_per_m2": 0.33, "asymmetry": 0.35, "isotope": "11B", "quadrupole_coupling_size_MHz": 0.328, "highest_NQR_line_MHz": 0.167}}}, "structure": {"cell": {"a": 10.046, "c": 3.137}, "sites": [["La", "4g", 0.18, 0.68, 0], ["Mg", "2a", 0, 0, 0], ["Ir", "2c", 0, 0.5, 0.5], ["Ir", "8j", 0.0675, 0.2315, 0.5], ["B", "4g", 0.3808, 0.8808, 0]], "relaxed_in": "r²SCAN", "starting_structure": "a guess, made by putting other elements into a known structure and scaling its cell"}, "ground_state": {"method": "r²SCAN", "program": "dft", "energy_above_hull_meV_per_atom": 190, "magnetic_order": "none"}, "notes_on_the_results": {"notes": ["By Löwdin's projections in the DFT code, Ir1's d orbitals hold 7.86 electrons, and dxy + dx²−y² − (dxz + dyz)/2 − dz² is +0.19, with z along the axis of Vzz; Ir2's d orbitals hold 8.03 electrons, and dxy + dx²−y² − (dxz + dyz)/2 − dz² is −0.12, with z along the axis of Vzz. These counts move charge from anions to cations, so they compare only between sites with like neighbours, and to about 0.03 electron. A positive imbalance makes Vzz more positive, but uneven p orbitals, which aren't counted, often outweigh it.", "The gradient at Ir1 and Ir2 is less sure than the known error says.", "At La, Mg and B, a coarser mesh of k-points may change the gradient by up to a quarter, or by 0.04 × 10²¹ V/m² where it is small."]}, "run_times": {"this_property": ["r²SCAN single point with electric field gradients (20 atoms, 600 k-points): 4.9 min on 4 vCPUs (Intel Xeon).", "r²SCAN single point with electric field gradients on a coarser k-mesh as a check (20 atoms, 288 k-points): 42 s on 4 vCPUs (Intel Xeon).", "r²SCAN single point (20 atoms, 288 k-points): 21 s on 16 vCPUs (Intel Xeon).", "Together these used 28 vCPU-minutes."]}}